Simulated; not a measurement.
{"formula": "VO2", "space_group": "P4_2/mnm", "property": "a calculation that gave no result", "of": {"calculation": "the phonons' Boltzmann equation", "settings": {"functional": "r2SCAN+U", "temperature": 300, "grain": 100}}, "method": {"name": "the phonons' Boltzmann equation, for the crystal as relaxed in r²SCAN+U (U = 1 eV on V)", "program": "dft"}, "notes": ["The remaining notes are on the crystal's structure and ground state.", "A measured crystal that otherwise matches it is reported with a distortion to a lower symmetry, which the calculated one lacks.", "r²SCAN+U can choose the wrong magnetic order, or give one to a crystal that really has none.", "A U can give moments to a compound with one d electron that really has none, as it does the metal SrVO₃, and VO₂, whose ions really pair."], "caution": "The crystal's structure or ground state is in some doubt; see the notes after the results.", "structure": {"cell": {"a": 4.448, "c": 2.997}, "sites": [["V", "2a", 0, 0, 0], ["O", "4f", 0.2985, 0.2985, 0]], "relaxed_in": "r²SCAN+U (U = 1 eV on V)", "starting_structure": "a calculated one from the Alexandria database"}, "ground_state": {"method": "r²SCAN+U", "program": "dft", "energy_above_hull_meV_per_atom": 9, "magnetic_order": "ferromagnetic", "kind_of_order_is_decided_in_this_method": false}, "notes_on_the_results": {"notes": ["The conductivity isn't settled, since in 1 of the 7 pairs of displaced supercells the electrons settled with other magnetic moments than the crystal's at rest.", "The remaining notes are on the crystal's structure and ground state.", "The crystal's relaxation began in space group Imma with 12 atoms in the primitive cell, and ended within 0.03 Å of the higher symmetry of space group P4_2/mnm.", "The crystal lies 9 meV per atom above another structure of this formula, one from our own calculations in space group P2_1/c.", "The magnetic order is undecided, since the lowest states are too close to rank with confidence.", "The gap depends on the order: in r²SCAN+U and on the same k-points, another state, with opposed spins and no net moment, has a gap that is 0.41 eV wider.", "A distortion to a lower symmetry strains the crystal by up to 0.3% and shifts atoms by up to 0.08 Å, which is averaged out in the structure that is given."]}, "run_times": {"this_calculation": ["Drawing of randomly displaced supercells: 2 s on 4 vCPUs (AMD EPYC).", "r²SCAN+U single point, 18 runs (spin-polarised): from 1.9 min (144 atoms, 6 k-points) to 28 min (144 atoms, 18 k-points) on 16 vCPUs, summing to 2.6 h.", "Together these used 41 vCPU-hours."]}}